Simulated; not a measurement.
{"formula": "RbCeZnSe3", "space_group": "Cmcm", "property": "magnetic ordering temperature, exchange couplings and magnons", "method": {"name": "r²SCAN linear response, with a classical Monte Carlo", "program": "The DFT code and UppASD 6.0.2", "known_error": "Our tests had too few crystals with such spins to give its error."}, "notes": ["These values belong to the calculated collinear order, which may well not be the real one, and another order would have others.", "The spins are turned slightly, with all the electrons free to relax, and the energy is mapped on E = −Σ J e·e over pairs of unit vectors, so a positive J favours parallel spins.", "The response is on a k-mesh of 96 points, with 132 empty bands and a smearing of 0.05 eV.", "The Curie–Weiss temperature is much rougher than an ordering temperature, and can have the wrong sign where couplings compete.", "With the same couplings, quantum spins S would have mean-field and Curie–Weiss temperatures (S + 1)/S times as large as these classical ones.", "The remaining notes are on the crystal's structure and ground state.", "r²SCAN leaves the 4f electron of trivalent Ce at the Fermi level, which can make an insulator a metal. A partly filled 4f shell has several states in r²SCAN, and a calculation can end in one that is up to 0.1 eV per atom above the lowest.", "r²SCAN+rVV10 can choose the wrong magnetic order, or give one to a crystal that really has none."], "caution": "Some of these results are doubtful; see the notes after them.", "structure": {"cell": {"a": 4.257, "b": 14.872, "c": 11.316}, "sites": [["Rb", "4c", 0, 0.2572, 0.25], ["Ce", "4a", 0, 0, 0], ["Zn", "4c", 0, 0.5397, 0.25], ["Se", "4c", 0, 0.9402, 0.25], ["Se", "8f", 0, 0.3718, 0.5697]], "relaxed_in": "r²SCAN+rVV10", "starting_structure": "a calculated one from the Open Quantum Materials Database"}, "values": {"curie_temperature_K": null}, "ground_state": {"method": "r²SCAN+rVV10", "program": "dft", "energy_above_hull_meV_per_atom": 7, "magnetic_order": "ferromagnetic", "kind_of_order_is_decided_in_this_method": false}, "notes_on_the_results": {"notes": ["Because of the f moments of Ce, none of the figures below is given as a value.", "In this calculation it is an insulator. Its spins are Ce 1.00 μB, with what they induce around them. Spin–orbit coupling is left out, and the functional describes the f moments of Ce badly, so what follows may be far from the truth.", "The chief couplings in meV, each with the first atom's number of such neighbours: Ce–Ce −0.33 (2 at 4.26 Å), −0.25 (2 at 5.66 Å), −0.04 (2 at 8.51 Å).", "All of one atom's couplings add up to: Ce −1.25 meV. The model fades them out between 7 and 14 Å, and each sum is of the faded ones, though the chief couplings are given whole.", "Cooled in UppASD, the model ends in a spiral or canted state, 1.2 meV per spin below this order. In that state the Ce–Ce pairs at 4.26 Å that are parallel in this order have a mean cosine of −1.00, and the Ce–Ce pairs at 5.66 Å that are parallel in this order have a mean cosine of −1.00.", "In a classical Monte Carlo (UppASD) the cooled state orders at 1.4 K, against 4.2 K in mean field. That state isn't the collinear order that was calculated. Couplings from small turns may not hold so far from the calculated order, so they suggest only that turning some spins would lower it. In one direction its order has next to no stiffness, since its layers or chains are hardly coupled or since couplings cancel, and a lone layer or chain of such spins never quite orders. So the Monte Carlo's figure is only an estimate: the temperature at which the order spreads across the finite sample that was simulated, or across one of its layers. Whether and where the real crystal orders would depend on its anisotropy and on quantum fluctuations, which are left out. The Curie–Weiss temperature is −4.8 K for these classical spins.", "In our tests this response put near neighbours' couplings up to about 4 meV too far in favour of the order that it started from. With couplings as weak as these, that can decide whether the order is stable, and raise its temperature and its magnons' energies and speeds.", "The remaining notes are on the crystal's structure and ground state.", "The magnetic order is undecided, since the lowest states are too close to rank with confidence.", "The magnetic order is in doubt, since the runs that ranked the orders may have filled the orbitals differently.", "Beside the open 4f shell of trivalent Ce, the gap in r²SCAN+rVV10 usually opens at the 4f levels, and one of this size was typically a third of HSE06's in our tests."]}, "run_times": {"this_property": ["r²SCAN single point (12 atoms, 81 k-points, spin-polarised, light settings): 99 s on 4 vCPUs (Intel Xeon).", "r²SCAN single point with exchange couplings (12 atoms, 96 k-points, spin-polarised): 11 min on 16 vCPUs (Intel Xeon).", "UppASD, classical Heisenberg Monte Carlo temperature scan with the model's ground state (2 spins and 62 couplings per cell, supercells of some thousands of spins): 80 s on 16 vCPUs (Intel Xeon).", "Together these used 3.4 vCPU-hours."]}}